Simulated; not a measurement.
{"formula": "Ba2SrCaAg", "space_group": "P4/mmm", "property": "Bader charges", "method": {"name": "r²SCAN, with Bader's analysis of the density", "program": "our DFT code", "known_error": "In our tests on over 100 crystals, our DFT code's and VASP's mean charges of an element differed by 0.01 e in the median, and by about 0.3 e at most, in perchlorates, where our DFT code's match a calculation with all the electrons."}, "notes": ["A Bader charge is not an oxidation state: in a salt it's usually smaller, and in an alloy it also counts how the atoms share the space.", "Our own script averages the atoms' charges, and gives any maximum of the density on a bond between two like atoms of a non-metal or metalloid to those atoms.", "Electrons between the atoms, as in an electride, count as an atom's unless the density has a maximum there."], "values": {"mean_charges_e": {"Ba": 0.87, "Sr": -0.31, "Ca": 0.63, "Ag": -2.06}, "mean_basin_volumes_Å3": {"Ba": 42.9, "Sr": 74.1, "Ca": 40.5, "Ag": 58.3}}, "structure": {"cell": {"a": 6.53, "c": 6.067}, "sites": [["Ba", "2e", 0, 0.5, 0.5], ["Sr", "1a", 0, 0, 0], ["Ca", "1c", 0.5, 0.5, 0], ["Ag", "1d", 0.5, 0.5, 0.5]], "relaxed_in": "r²SCAN", "starting_structure": "a calculated one from the Alexandria database"}, "ground_state": {"method": "r²SCAN", "program": "our DFT code", "energy_above_hull_meV_per_atom": 78, "magnetic_order": "none"}, "run_times": {"this_property": ["Our DFT code, r²SCAN single point with Bader charges (5 atoms, 360 k-points): 11 s on 4 vCPUs (AMD EPYC)."]}}